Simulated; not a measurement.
{"formula": "BaAlGe", "space_group": "P-6m2", "property": "vacancy", "of": {"defect": "Ba vacancy", "charge": 0}, "method": {"name": "r²SCAN supercell, relaxed in a fixed cell", "program": "dft", "known_error": "In 25 pure metals the vacancy's energy was 0.3 eV from the measured one on average and up to 1.1 eV off; no alloy or metallic compound was checked, and of magnetic compounds only two oxides, whose O vacancies were 0.3 and 0.9 eV too high."}, "notes": ["It is in a supercell of 54 atoms that repeats every 10.4 Å.", "Its cell was run without spin, so no moment was looked for.", "In the compound the chemical potential of Ba is at most its element's, and wherever it is lower, the vacancy costs less by as much."], "structure": {"cell": {"a": 4.352, "c": 5.206}, "sites": [["Ba", "1a", 0, 0, 0], ["Al", "1d", "1/3", "2/3", 0.5], ["Ge", "1f", "2/3", "1/3", 0.5]], "relaxed_in": "r²SCAN", "starting_structure": "a calculated one from the Materials Project"}, "values": {"formation_energy_with_its_atom_put_in_its_element_eV": 2.66, "the_same_with_no_atom_moved_eV": 2.81, "element_as": "bcc Ba (space group Im-3m)", "change_of_net_moment_muB": null}, "ground_state": {"method": "r²SCAN", "program": "dft", "energy_above_hull_meV_per_atom": 0, "magnetic_order": "none"}, "notes_on_the_results": {"notes": ["Relaxing moves the nearest atoms: 6 Al by 0.11 Å outwards; 6 Ge by 0.04 Å outwards.", "A learned potential (PET-OMat) gave DFT its first guess, and found no other low minimum by pushing the atoms around this vacancy."]}, "run_times": {"this_property": ["The learned potential PET-OMat, relaxations of a supercell with a vacancy (53 atoms, 1 defect position): 42 s on 16 vCPUs (AMD EPYC).", "r²SCAN relaxation in a fixed cell, 2 runs (12 k-points, 5 steps): 24 s (54 atoms) and 28 s (53 atoms) on 16 vCPUs (AMD EPYC).", "r²SCAN single point, 3 runs: from 5 s (3 atoms, 6×6×6 k-mesh) to 43 s (53 atoms, 12 k-points) on 4 vCPUs (AMD EPYC), summing to 60 s.", "r²SCAN single point (53 atoms, 150 k-points): 59 s on 16 vCPUs (AMD EPYC).", "Together these used 45 vCPU-minutes.", "Its runs, timed or not, include those on the perfect crystal, but not any shared ones behind its element's energy."]}}